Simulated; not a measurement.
{"formula": "ScSi2", "space_group": "Cmcm", "property": "plasma frequency and Fermi velocity", "method": {"name": "r²SCAN", "program": "The DFT code and BoltzTraP2 26.3.1", "known_error": "In our tests on 28 metals, its plasma frequencies missed the measured ones by 13% in the median and were mostly too high, most of all in the magnets Fe and FeSn, at 1.7 and 2.6 times the measured."}, "notes": ["BoltzTraP2 interpolated the bands from 335 irreducible k-points. The sums over the Fermi surface are at 300 K, without spin–orbit coupling. The plasma frequency is Drude's, unscreened. All electrons are taken to have one mean free path λ, which isn't calculated. Correlations that make electrons heavier are left out."], "structure": {"cell": {"a": 3.742, "b": 14.718, "c": 3.668}, "sites": [["Sc", "4c", 0, 0.1031, 0.25], ["Si", "4c", 0, 0.4495, 0.25], ["Si", "4c", 0, 0.7492, 0.25]], "relaxed_in": "r²SCAN", "starting_structure": "a calculated one from the Open Quantum Materials Database"}, "values": {"plasma_frequency_eV": 5.5, "rms_fermi_velocity_1e5_m_per_s": 7.47, "resistivity_times_mean_free_path_1e-16_ohm_m2": 12.8, "lowest_plasma_frequency_eV": 4.25, "highest_plasma_frequency_eV": 6.48, "resistivity_times_mean_free_path_along_best_axis_1e-16_ohm_m2": 9.67, "resistivity_times_mean_free_path_along_worst_axis_1e-16_ohm_m2": 19.1}, "ground_state": {"method": "r²SCAN", "program": "dft", "energy_above_hull_meV_per_atom": 73, "magnetic_order": "none"}, "notes_on_the_results": {"notes": ["The plasma frequency is 6.48 eV along c, 5.53 along a and 4.25 along b, with a root mean square of 5.50. On their own k-mesh, these sums have 0.35 states per eV and atom at the Fermi level.", "The resistivity times λ is 9.67 × 10⁻¹⁶ Ω m² along c, 12.8 along a and 19.1 along b, with a harmonic mean of 12.8."]}, "run_times": {"this_property": ["r²SCAN single point with band energies (6 atoms, 448 k-points, bands at 152 k-points): 16 s on 4 vCPUs (AMD EPYC).", "r²SCAN single point with band energies, 2 runs (6 atoms, 448 k-points): 5 s (bands at 320 k-points) and 7 s (bands at 335 k-points) on 16 vCPUs (AMD EPYC).", "BoltzTraP2, band interpolation and Boltzmann transport, 2 runs (6 atoms, 4 bands): 8 s (152 irreducible k-points) and 10 s (335 irreducible k-points) on 4 vCPUs (AMD EPYC).", "Together these used 5.5 vCPU-minutes."]}}